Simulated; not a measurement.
{"formula": "CrSbSe3", "space_group": "P2_1/m", "property": "magnetic ground state among collinear orders", "method": {"name": "r²SCAN+rVV10", "program": "dft", "known_error": "On insulators without a U in our tests, it told rightly whether a magnet has a net moment or is an antiferromagnet in 124 of 135, missed measured ordered moments by 0.4 μB on average, and gave an order to 9 of 22 that really have none. Its competing phases and elements may have used any of our builds. Put on one zero, their energies agreed within 0.13 meV per atom in nine of ten, but about one magnetic run in fifty ended in another state."}, "notes": ["The moments are spins alone, and a site's is that within a sphere whose radius is about 0.4 of its atom's shortest bond.", "A label such as Se1 counts that element's sites, in the structure's order.", "The values with spin–orbit coupling rest on a further run, with no atom moved and the spins started along c. All the others leave it out."], "caution": "Some of these results are doubtful; see the notes after them.", "structure": {"cell": {"a": 6.75, "b": 3.789, "c": 9.477, "beta": 90.03}, "sites": [["Cr", "2e", 0.0733, 0.25, 0.3312], ["Sb", "2e", 0.4179, 0.25, 0.6987], ["Se", "2e", 0.0713, 0.25, 0.8242], ["Se", "2e", 0.3858, 0.25, 0.1601], ["Se", "2e", 0.7942, 0.25, 0.5121]], "relaxed_in": "r²SCAN+rVV10", "starting_structure": "a calculated one from the Alexandria database"}, "values": {"magnetic_order": "ferromagnetic", "kind_of_order_is_decided_in_this_method": false, "net_moment_μB_per_formula_unit": 3.0, "magnetisation_T": 0.29, "site_moments_μB": {"Cr": 3.02, "Se1": -0.11, "Se2": -0.08, "Se3": -0.11}, "with_spin_orbit": {"sizes_of_spin_moments_μB": {"Cr": 3.02}, "net_spin_moment_μB_per_formula_unit": 3.0}, "without_it_on_the_same_k_points": {"sizes_of_spin_moments_μB": {"Cr": 3.02}, "net_spin_moment_μB_per_formula_unit": 3.0}, "list_of_orders": [{"order": "parallel spins", "energy_meV_per_magnetic_atom": 0}, {"order": "spins opposed in none of the Cr–Cr pairs at 3.79 Å, none at 3.85 Å, all at 6.63 Å and none at 6.75 Å", "energy_meV_per_magnetic_atom": 0.6}, {"order": "spins opposed in none of the Cr–Cr pairs at 3.79 Å, none at 3.85 Å, none at 6.63 Å and half at 6.75 Å", "energy_meV_per_magnetic_atom": 10.6}, {"order": "spins opposed in none of the Cr–Cr pairs at 3.79 Å, none at 3.85 Å, none at 6.63 Å and all at 6.75 Å", "energy_meV_per_magnetic_atom": 23}, {"order": "spins opposed in all of the Cr–Cr pairs at 3.79 Å, half at 3.85 Å, half at 6.63 Å and all at 6.75 Å", "energy_meV_per_magnetic_atom": 69}]}, "measured": ["Measured on CrSbSe3 (Pnma): net moment 0.6 μB/atom (at 1.8 K, by magnetometry, on a polycrystal).", "Measured on CrSbSe3 (Pnma): saturation moment per atom 0.6 μB (polycrystal, saturation magnetisation by VSM at 1.8 K)."], "ground_state": {"method": "r²SCAN+rVV10", "program": "dft", "energy_above_hull_meV_per_atom": 46}, "notes_on_the_results": {"notes": ["By their coarse meshes of k-points, the list's energies can be several meV off.", "The crystal lies 46 meV per atom above another structure of this formula, one from the Materials Project in space group Pnma.", "The magnetic order is undecided, since the lowest states are too close to rank with confidence. One of them has opposed spins and no net moment, and the values are for another.", "This is the lowest state found from 16 collinear starts. The list's distances and energies, per Cr, are from rougher runs with fewer k-points, on the structure relaxed from parallel spins. With the full k-points, and relaxed only where that promised a gain, the best other state lies 0.5 meV per Cr higher. The gap depends on the order: in r²SCAN+rVV10 and on the same k-points, another state, with opposed spins and no net moment, has a gap that is 0.22 eV wider. The list leaves out further states, from +26 up.", "Calculated moments can open a gap as narrow as this crystal's in one that is really a metal, as r²SCAN's do in TaSe₂, though a real gap may also be wider."]}}